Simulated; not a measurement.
{"formula": "Nb5Ir4Au", "space_group": "P4/mmm", "property": "Bader charges", "method": {"name": "r²SCAN, with Bader's analysis of the density", "program": "our DFT code", "known_error": "In our tests on over 100 crystals, our DFT code's and VASP's mean charges of an element differed by 0.01 e in the median, and by about 0.3 e at most, in perchlorates, where our DFT code's match a calculation with all the electrons."}, "notes": ["Sites are numbered by element in the order of the structure's list, and are given only where an element's atoms differ by 0.05 e or more.", "A Bader charge is not an oxidation state: in a salt it's usually smaller, and in an alloy it also counts how the atoms share the space.", "Our own script averages the atoms' charges, and gives any maximum of the density on a bond between two like atoms of a non-metal or metalloid to those atoms.", "Electrons between the atoms, as in an electride, count as an atom's unless the density has a maximum there.", "The values leave out spin–orbit coupling."], "structure": {"cell": {"a": 2.858, "c": 19.777}, "sites": [["Nb", "1a", 0, 0, 0], ["Nb", "2g", 0, 0, 0.1958], ["Nb", "2g", 0, 0, 0.3902], ["Ir", "2h", 0.5, 0.5, 0.0972], ["Ir", "2h", 0.5, 0.5, 0.2946], ["Au", "1d", 0.5, 0.5, 0.5]], "relaxed_in": "r²SCAN", "starting_structure": "a calculated one from the Alexandria database"}, "values": {"mean_charges_e": {"Nb": 1.17, "Ir": -1.23, "Au": -0.96}, "charges_of_unlike_sites_e": {"Nb1": 1.23, "Nb2": 1.21, "Nb3": 1.1}, "mean_basin_volumes_Å3": {"Nb": 13.1, "Ir": 18.9, "Au": 20.4}}, "ground_state": {"method": "r²SCAN", "program": "our DFT code", "energy_above_hull_meV_per_atom": 9, "magnetic_order": "none"}, "run_times": {"this_property": ["Our DFT code, r²SCAN single point with Bader charges (10 atoms, 576 k-points): 29 s on 4 vCPUs (AMD EPYC)."]}}